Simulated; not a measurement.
{"formula": "CoAs2", "space_group": "P2_1/c", "property": "point defect", "of": {"defect": "Sn on As's site", "site": ["As", "4e", 0.3459, 0.6324, 0.1335]}, "method": {"name": "HSE06 supercell at one k-point, with the atoms held where r²SCAN left them after a search in PBEsol, and corrected for its size", "program": "VASP 6.6.1, with our DFT code for the band gap and the permittivities, our DFT code for the step to the valence-band top, and pydefect 0.10.1 for the correction", "known_error": "Only two deep acceptors' levels were checked, which were 0.06 and 0.13 eV deeper than measured. Any check of this hybrid's levels against measurement, here or in the notes, used r²SCAN's step from the supercell's highest filled level to the valence-band top. None was repeated with the hybrid's own step, which is used here. That step is calculated in our DFT code, and is taken to be the same in VASP."}, "notes": ["Only the nearest neighbours are listed, so longer bonds may be left out.", "HSE06 may make the gap of a non-magnetic compound of Co far too wide, as it does pyrite's by over 1 eV, so levels may lie nearer one edge or both than is given."], "caution": "Some of these results are doubtful; see the notes after them.", "structure": {"cell": {"a": 5.886, "b": 5.847, "c": 5.937, "beta": 115.78}, "sites": [["Co", "4e", 0.2286, 0.0012, 0.2157], ["As", "4e", 0.1571, 0.1344, 0.8259], ["As", "4e", 0.3459, 0.6324, 0.1335]], "relaxed_in": "r²SCAN", "starting_structure": "a measured one from the Crystallography Open Database"}, "values": {"host_band_gap_eV": 0.28, "stable_charges": [0, -1], "transition_levels": [{"charges": "0/-1", "above_valence_band_eV": null, "below_conduction_band_eV": null}]}, "ground_state": {"method": "r²SCAN", "program": "our DFT code", "energy_above_hull_meV_per_atom": 0, "magnetic_order": "none"}, "notes_on_the_results": {"notes": ["Charges from +1 to −1 were calculated, in a supercell of 72 atoms whose images lie 10.7 Å apart. There, at one mean-value k-point, away from Γ, VASP relaxed seven defect structures with PBEsol, and then, with r²SCAN, the best at each charge that the defect held. A relaxation stops, often at its first step in the second functional, once it is predicted to gain under 4 meV more in the first or 8 meV in the second, and that gain is counted. One that runs out of steps may have up to 50 meV left. The size correction (after Kumagai and Oba) uses a static permittivity of 32 to 39 by axis, from our DFT code's perturbation theory with r²SCAN. That functional gives this crystal a direct gap of only 0.30 eV, so the permittivity is a rough one, from a coarse k-mesh that avoids the points of high symmetry. Of two sites it is on the one that is lowest at a charge of −1, by 0.26 eV in PBEsol. Its other charges were started only there, and on another site its levels may differ.", "VASP then ran HSE06 on two of the defect's structures and on the perfect cell, with the atoms held. Those are the states that were stable in r²SCAN or might become so, and the hybrid hasn't tested any other charge. The valence-band top is the perfect cell's highest level, moved by HSE06's own step from its k-point to the true top, and the gap of 0.3 eV is HSE06's by our DFT code. The step from the perfect cell's highest filled level to the valence-band top is 0.18 eV, by two HSE06 runs in our DFT code on r²SCAN's structures: the perfect supercell at its one k-point, and the crystal's own cell on a k-mesh. Having only one k-point shifts that level, usually downwards through the exact exchange, and counting the step from it cancels that error.", "A carrier that is widely spread in r²SCAN isn't shown to be localised in the hybrid. In so small a cell its exchange with itself and the size correction then make its level too deep, so that isn't settled. In our tests such acceptors came out 0.15 to 0.35 eV deeper than measured.", "As the Fermi level rises through the gap, the defect's charge goes from 0 to −1. (0/−1) isn't settled, and came out 0.10 eV above the valence-band top and 0.18 eV below the conduction-band bottom. No positive state was found to be stable in the gap.", "Counting from the valence-band top, the study from r²SCAN's energies, in the same gap, has (0/−1) shallow, under 0.01 eV from the valence-band top by a hydrogen-like model.", "At a charge of −1, it has 3 Co at 2.47 to 2.52 Å and 1 As at 2.59 Å, where As had 3 Co at 2.39 Å and 1 As at 2.47 Å. At a charge of 0, with one unpaired electron, it has 3 Co at 2.46 to 2.53 Å and 1 As at 2.59 Å, where As had 3 Co at 2.39 Å and 1 As at 2.47 Å.", "The remaining notes are on the crystal's structure and ground state.", "In r²SCAN, a gap as narrow as this crystal's is often half the real one, or less."]}, "run_times": {"this_property": ["Our DFT code, r²SCAN single point (12 atoms, 48 k-points): 10 s on 4 vCPUs (AMD EPYC).", "Our DFT code, HSE06 single point with band energies, 2 runs (12 atoms, 96 k-points): 3.5 min (bands at 5 k-points) and 4.3 min (bands at 7 k-points) on 16 vCPUs (AMD EPYC).", "Our DFT code, r²SCAN single point with band energies (12 atoms, 5×5×5 k-mesh, bands at 4 k-points): 11 s on 4 vCPUs (AMD EPYC).", "Our DFT code, r²SCAN DFPT permittivity and Born charges with their ground state (12 atoms, 48 k-points): 5.2 min on 16 vCPUs (AMD EPYC).", "Our DFT code, r²SCAN DFPT Γ-point phonons with their ground state (12 atoms, 48 k-points): 21 min on 16 vCPUs (AMD EPYC).", "pydefect, finite-size charge corrections, 7 runs: 2 s each on 4 vCPUs (Intel Xeon), summing to 14 s.", "Our DFT code, HSE06 single point of the perfect supercell for the step to the valence-band top (72 atoms, 1 k-point): 26 s on 16 vCPUs (Intel Xeon).", "Our DFT code, HSE06 single point with band edges for the step to the valence-band top (12 atoms, 125 k-points): 22 s on 16 vCPUs (Intel Xeon).", "Its runs, timed or not, include those on the perfect crystal, and the semilocal search for the defect's structures."]}}